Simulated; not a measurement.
{"series": "The ions of WH₂₋ₙFₙ, in the gas", "what_changes": "the number of H ligands that F replaces, n", "about": "These values are gathered from the members' own records, and the series may have further members that aren't given here. A pair of members is compared in the methods that have both. The methods disagree on it if two put it in opposite orders, each by more than any stated margin, and it's otherwise too close to tell if one is within that margin. Signs are counted likewise. A percentage is null where the mean size is within the margin. Agreement between methods doesn't show that they're right.", "quantities": [{"quantity": "the vertical ionisation energy, in eV", "methods_and_checks": ["Single points in PySCF, in a triple-zeta basis with diffuse functions (quadruple zeta for CCSD(T)), on ωB97X-D3(BJ) structures, with a shared spin–orbit shift and, unless the value is vertical, zero-point energy. A member may never have been made. The check that follows covers only the members that are marked as within it. On 24 measured vertical ionisation energies of transition metals' compounds (d⁰ and d¹⁰ halides and oxides, metallocenes and two carbonyls), ωB97M-V is off by a mean of 0.22 eV (2.3%), which passes the limit of 5% that was set beforehand, as do its trends."], "members": [{"member": "WH2", "ωB97M-V": 8.28, "PBE0-D3(BJ)": 8.41, "r²SCAN-D4": 8.47, "B2GP-PLYP-D3(BJ)": 8.25, "CCSD(T)": 8.28}, {"member": "WHF", "ωB97M-V": 8.48, "PBE0-D3(BJ)": 8.58, "r²SCAN-D4": 8.55, "B2GP-PLYP-D3(BJ)": 8.44, "CCSD(T)": 8.47}, {"member": "WF2", "note": "The methods disagree on the spin of WF2: the singlet is lower in r²SCAN-D4, by up to 0.13 eV. The relaxed WF2 is taken as the triplet in every method. The methods disagree on the spin of WF2: the quintet is lower in r²SCAN-D4, by up to 0.09 eV. The relaxed WF2 is taken as the triplet in every method.", "ωB97M-V": 8.87, "PBE0-D3(BJ)": 8.48, "r²SCAN-D4": 8.24, "B2GP-PLYP-D3(BJ)": 8.66, "CCSD(T)": 8.62}], "agreement": {"margin": 0.05, "all methods": {"on_each_member's_sign": {"agree": 3, "disagree": 0}, "on_each_pair's_order": {"agree": 1, "disagree": 2}}, "PBE0-D3(BJ) against ωB97M-V": {"on_each_member's_sign": {"agree": 3, "disagree": 0}, "on_each_pair's_order": {"agree": 2, "disagree": 1}, "mean_difference": -0.0533, "mean_absolute_difference_as_percent_of_the_mean_size": 2.4, "mean_absolute_difference_in_changes_between_members_as_percent_of_their_mean_size": 88.1}, "r²SCAN-D4 against ωB97M-V": {"on_each_member's_sign": {"agree": 3, "disagree": 0}, "on_each_pair's_order": {"agree": 1, "disagree": 2}, "mean_difference": -0.123, "mean_absolute_difference_as_percent_of_the_mean_size": 3.5, "mean_absolute_difference_in_changes_between_members_as_percent_of_their_mean_size": 139.0}, "B2GP-PLYP-D3(BJ) against ωB97M-V": {"on_each_member's_sign": {"agree": 3, "disagree": 0}, "on_each_pair's_order": {"agree": 3, "disagree": 0}, "mean_difference": -0.0933, "mean_absolute_difference_as_percent_of_the_mean_size": 1.1, "mean_absolute_difference_in_changes_between_members_as_percent_of_their_mean_size": 30.5}, "CCSD(T) against ωB97M-V": {"on_each_member's_sign": {"agree": 3, "disagree": 0}, "on_each_pair's_order": {"agree": 3, "disagree": 0}, "mean_difference": -0.0867, "mean_absolute_difference_as_percent_of_the_mean_size": 1.0, "mean_absolute_difference_in_changes_between_members_as_percent_of_their_mean_size": 42.4}}}, {"quantity": "the adiabatic ionisation energy, in eV", "methods_and_checks": ["Single points in PySCF, in a triple-zeta basis with diffuse functions (quadruple zeta for CCSD(T)), on ωB97X-D3(BJ) structures, with a shared spin–orbit shift and, unless the value is vertical, zero-point energy. A member may never have been made. Each ion has the lowest form that any start reached. Other isomers weren't searched for, and may lie lower. The check that follows covers only the members that are marked as within it. On 23 measured adiabatic ionisation energies of transition metals' compounds (small oxides, carbonyls, Cp compounds and three monofluorides), ωB97M-V is off by a mean of 0.22 eV (2.9%), which passes the limit of 5% that was set beforehand, as do its trends."], "members": [{"member": "WH2", "note": "WH2⁺ has 1 new H–H contact at a bonding distance (0.80 Å). So this value isn't comparable with an intact ion's.", "ωB97M-V": 8.31, "PBE0-D3(BJ)": 8.33, "r²SCAN-D4": 8.42, "B2GP-PLYP-D3(BJ)": 8.26, "CCSD(T)": 8.2}, {"member": "WHF", "ωB97M-V": 8.26, "PBE0-D3(BJ)": 8.35, "r²SCAN-D4": 8.33, "B2GP-PLYP-D3(BJ)": 8.24, "CCSD(T)": 8.3}, {"member": "WF2", "note": "The methods disagree on the spin of WF2: the singlet is lower in r²SCAN-D4, by up to 0.13 eV. The relaxed WF2 is taken as the triplet in every method. The methods disagree on the spin of WF2: the quintet is lower in r²SCAN-D4, by up to 0.09 eV. The relaxed WF2 is taken as the triplet in every method.", "ωB97M-V": 8.76, "PBE0-D3(BJ)": 8.36, "r²SCAN-D4": 8.12, "B2GP-PLYP-D3(BJ)": 8.57, "CCSD(T)": 8.54}], "agreement": {"margin": 0.05, "all methods": {"on_each_member's_sign": {"agree": 3, "disagree": 0}, "on_each_pair's_order": {"agree": 0, "disagree": 3}}, "PBE0-D3(BJ) against ωB97M-V": {"on_each_member's_sign": {"agree": 3, "disagree": 0}, "on_each_pair's_order": {"agree": 0, "disagree": 0, "too_close_to_tell": 3}, "mean_difference": -0.0967, "mean_absolute_difference_as_percent_of_the_mean_size": 2.0, "mean_absolute_difference_in_changes_between_members_as_percent_of_their_mean_size": 98.0}, "r²SCAN-D4 against ωB97M-V": {"on_each_member's_sign": {"agree": 3, "disagree": 0}, "on_each_pair's_order": {"agree": 0, "disagree": 2, "too_close_to_tell": 1}, "mean_difference": -0.153, "mean_absolute_difference_as_percent_of_the_mean_size": 3.2, "mean_absolute_difference_in_changes_between_members_as_percent_of_their_mean_size": 150.0}, "B2GP-PLYP-D3(BJ) against ωB97M-V": {"on_each_member's_sign": {"agree": 3, "disagree": 0}, "on_each_pair's_order": {"agree": 2, "disagree": 0, "too_close_to_tell": 1}, "mean_difference": -0.0867, "mean_absolute_difference_as_percent_of_the_mean_size": 1.0, "mean_absolute_difference_in_changes_between_members_as_percent_of_their_mean_size": 34.0}, "CCSD(T) against ωB97M-V": {"on_each_member's_sign": {"agree": 3, "disagree": 0}, "on_each_pair's_order": {"agree": 2, "disagree": 0, "too_close_to_tell": 1}, "mean_difference": -0.0967, "mean_absolute_difference_as_percent_of_the_mean_size": 1.5, "mean_absolute_difference_in_changes_between_members_as_percent_of_their_mean_size": 52.0}}}, {"quantity": "the adiabatic electron affinity, in eV", "methods_and_checks": ["Single points in PySCF, in a triple-zeta basis with diffuse functions (quadruple zeta for CCSD(T)), on ωB97X-D3(BJ) structures, with a shared spin–orbit shift and, unless the value is vertical, zero-point energy. A member may never have been made. Each ion has the lowest form that any start reached. Other isomers weren't searched for, and may lie lower. The check that follows covers only the members that are marked as within it. On 36 measured adiabatic electron affinities of transition metals' compounds (mostly oxides and carbonyls, with only two halides), ωB97M-V is off by a mean of 0.20 eV (9.8%), which passes the limit of 12% that was set beforehand, as do its trends."], "members": [{"member": "WH2", "ωB97M-V": 0.74, "PBE0-D3(BJ)": 0.75, "r²SCAN-D4": 0.72, "B2GP-PLYP-D3(BJ)": 0.64, "CCSD(T)": 0.8}, {"member": "WHF", "note": "The methods disagree on the spin of WHF⁻: the sextet is lower in PBE0-D3(BJ) and r²SCAN-D4, by up to 0.13 eV. The relaxed WHF⁻ is taken as the quartet in every method.", "ωB97M-V": 1.25, "PBE0-D3(BJ)": 1.0, "r²SCAN-D4": 0.94, "B2GP-PLYP-D3(BJ)": 1.12, "CCSD(T)": 1.25}, {"member": "WF2", "note": "The methods disagree on the spin of WF2: the singlet is lower in r²SCAN-D4, by up to 0.13 eV. The relaxed WF2 is taken as the triplet in every method. The methods disagree on the spin of WF2: the quintet is lower in r²SCAN-D4, by up to 0.09 eV. The relaxed WF2 is taken as the triplet in every method. Its own record has more doubts.", "ωB97M-V": 0.95, "PBE0-D3(BJ)": 1.06, "r²SCAN-D4": 1.07, "B2GP-PLYP-D3(BJ)": 0.96, "CCSD(T)": 1.07}], "agreement": {"margin": 0.05, "all methods": {"on_each_member's_sign": {"agree": 3, "disagree": 0}, "on_each_pair's_order": {"agree": 2, "disagree": 1}}, "PBE0-D3(BJ) against ωB97M-V": {"on_each_member's_sign": {"agree": 3, "disagree": 0}, "on_each_pair's_order": {"agree": 2, "disagree": 1}, "mean_difference": -0.0433, "mean_absolute_difference_as_percent_of_the_mean_size": 12.6, "mean_absolute_difference_in_changes_between_members_as_percent_of_their_mean_size": 70.6}, "r²SCAN-D4 against ωB97M-V": {"on_each_member's_sign": {"agree": 3, "disagree": 0}, "on_each_pair's_order": {"agree": 2, "disagree": 1}, "mean_difference": -0.07, "mean_absolute_difference_as_percent_of_the_mean_size": 15.3, "mean_absolute_difference_in_changes_between_members_as_percent_of_their_mean_size": 84.3}, "B2GP-PLYP-D3(BJ) against ωB97M-V": {"on_each_member's_sign": {"agree": 3, "disagree": 0}, "on_each_pair's_order": {"agree": 3, "disagree": 0}, "mean_difference": -0.0733, "mean_absolute_difference_as_percent_of_the_mean_size": 8.2, "mean_absolute_difference_in_changes_between_members_as_percent_of_their_mean_size": 27.5}, "CCSD(T) against ωB97M-V": {"on_each_member's_sign": {"agree": 3, "disagree": 0}, "on_each_pair's_order": {"agree": 3, "disagree": 0}, "mean_difference": 0.06, "mean_absolute_difference_as_percent_of_the_mean_size": 6.1, "mean_absolute_difference_in_changes_between_members_as_percent_of_their_mean_size": 23.5}}}, {"quantity": "the peak of the total cross section for ionisation by electrons, in Å²", "methods_and_checks": ["The binary-encounter-Bethe (BEB) model, on PySCF's Hartree–Fock orbitals with its threshold moved to DFT's ionisation energy, or on G₀W₀'s levels from ωB97X-D3(BJ). Both have core potentials beyond Ne. On 1 measured peak cross section of a transition metal's compound, BEB on Hartree–Fock's levels is off by 0.30 Å² (2.0%), but that is too few to judge."], "members": [{"member": "WH2", "BEB on Hartree–Fock's levels": 7.44, "BEB on G₀W₀'s levels": 8.04}, {"member": "WHF", "BEB on Hartree–Fock's levels": 6.7, "BEB on G₀W₀'s levels": 7.77}, {"member": "WF2", "note": "The methods disagree on the spin of WF2: the singlet is lower in r²SCAN-D4, by up to 0.13 eV. The relaxed WF2 is taken as the triplet in every method. The methods disagree on the spin of WF2: the quintet is lower in r²SCAN-D4, by up to 0.09 eV. The relaxed WF2 is taken as the triplet in every method.", "BEB on Hartree–Fock's levels": 6.32, "BEB on G₀W₀'s levels": 7.74}], "agreement": {"BEB on G₀W₀'s levels against BEB on Hartree–Fock's levels": {"on_each_member's_sign": {"agree": 3, "disagree": 0}, "on_each_pair's_order": {"agree": 3, "disagree": 0}, "mean_difference": 1.03, "mean_absolute_difference_as_percent_of_the_mean_size": 15.1, "mean_absolute_difference_in_changes_between_members_as_percent_of_their_mean_size": 73.2}}}, {"quantity": "the mean static electronic polarisability, in Å³", "methods_and_checks": ["ωB97M-V without its VV10 term, in PySCF, with all electrons in x2c-TZVPPall and diffuse functions. The polarisability is the electronic part alone, from the dipole in small static fields. The check that follows covers only the members that are marked as within it. On 16 measured polarisabilities (of hydrides, halides, three metallocenes and OsO4), ωB97M-V is off by a mean of 0.31 Å³ (3.6%), which passes the limit of 6% that was set beforehand, as do its trends."], "members": [{"member": "WH2", "ωB97M-V": 8.4}, {"member": "WHF", "ωB97M-V": 7.49}, {"member": "WF2", "note": "The methods disagree on the spin of WF2: the singlet is lower in r²SCAN-D4, by up to 0.13 eV. The relaxed WF2 is taken as the triplet in every method. The methods disagree on the spin of WF2: the quintet is lower in r²SCAN-D4, by up to 0.09 eV. The relaxed WF2 is taken as the triplet in every method.", "ωB97M-V": 7.38}]}]}